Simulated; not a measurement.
{"formula": "SrMnO2Br", "space_group": "Cmcm", "property": "magnetic ordering temperature, exchange couplings and magnons", "method": {"name": "r²SCAN linear response, with a classical Monte Carlo", "program": "The DFT code and UppASD 6.0.2"}, "notes": ["The spins are turned slightly, with all the electrons free to relax, and the energy is mapped on E = −Σ J e·e over pairs of unit vectors, so a positive J favours parallel spins.", "The response leaves out the U with which the crystal was relaxed.", "The Curie–Weiss temperature is much rougher than an ordering temperature, and can have the wrong sign where couplings compete.", "A coupling's neighbours are the number of such pairs that an atom of its first site has, on average.", "With the same couplings, quantum spins S would have mean-field and Curie–Weiss temperatures (S + 1)/S times as large as these classical ones.", "The remaining notes are on the crystal's structure and ground state.", "In our tests on oxides, the gap in r²SCAN with a U missed measured ones by 0.5 eV on average, and was about as often too wide as too narrow.", "r²SCAN+U can choose the wrong magnetic order, or give one to a crystal that really has none."], "caution": "Some of these results are doubtful; see the notes after them.", "values": {"neel_temperature_K": null, "mean_field_temperature_K": 226, "curie_weiss_temperature_K": -240, "model_keeps_the_order": true, "magnon_bandwidth_meV": 29, "fastest_magnon_speed_km_per_s": 12, "mean_spins_with_what_they_induce_μB": {"Mn": 3.96}, "chief_couplings": [{"pair": "Mn–Mn", "distance_Å": 2.75, "neighbours": 2, "spins": "opposed", "J_meV": -29.6}, {"pair": "Mn–Mn", "distance_Å": 5.48, "neighbours": 2, "spins": "parallel", "J_meV": -0.8}, {"pair": "Mn–Mn", "distance_Å": 5.76, "neighbours": 2, "spins": "opposed", "J_meV": -0.3}, {"pair": "Mn–Mn", "distance_Å": 6.85, "neighbours": 4, "spins": "half opposed", "J_meV": -0.1}]}, "structure": {"cell": {"a": 5.764, "b": 12.438, "c": 5.478}, "sites": [["Sr", "4c", 0, 0.1136, 0.25], ["Mn", "4c", 0, 0.4921, 0.25], ["O", "8e", 0.2755, 0, 0], ["Br", "4c", 0, 0.7432, 0.25]], "relaxed_in": "r²SCAN+U (U = 1.7 eV on Mn)", "starting_structure": "a calculated one from the Alexandria database"}, "ground_state": {"method": "r²SCAN+U", "program": "dft", "energy_above_hull_meV_per_atom": 0, "magnetic_order": "antiferromagnetic"}, "notes_on_the_results": {"notes": ["In this calculation it is an insulator.", "All of one atom's couplings add up to: Mn +58.4 meV. In such a sum each counts as positive where it favours this order. The model fades them out between 7 and 14 Å, and each sum is of the faded ones, though the chief couplings are given whole. In the model, parallel spins lie 60 meV per spin above this order, with the structure held.", "This order isn't quite stable in the model, but cooling it in UppASD finds nothing that is lower by a thousandth of its energy.", "In a classical Monte Carlo (UppASD) it orders at 24 K, against 226 K in mean field. Its couplings of over a twentieth of the strongest join the spins only into chains. The Monte Carlo's figure then rests on what little holds the order together, and on the shape of the sample that was simulated, so it isn't given as a value. Whether and where the real crystal orders would also depend on quantum fluctuations and on the anisotropy, which is left out.", "The magnons are from linear spin-wave theory without anisotropy. The long waves' speed in the slowest direction couldn't be settled.", "The response is on a k-mesh of 64 points, with a smearing of 0.05 eV.", "For Cr, Mn, Fe and Ni, r²SCAN's couplings are usually too strong (judging by Alaei et al., arXiv:2504.15764). Classical spins order too low, which partly hides that in the temperature."]}, "run_times": {"this_property": ["r²SCAN single point (20 atoms, 36 k-points, spin-polarised, light settings): 22 s on 16 vCPUs (Intel Xeon).", "r²SCAN single point with exchange couplings (20 atoms, 64 k-points, spin-polarised): 27 min on 16 vCPUs (Intel Xeon).", "UppASD, classical Heisenberg Monte Carlo temperature scan with the model's ground state and spin waves (4 spins and 240 couplings per cell, supercells of some thousands of spins): 2.6 min on 2 vCPUs (AMD EPYC).", "Together these used 7.5 vCPU-hours."]}}